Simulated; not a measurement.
{"formula": "Sr2AuGe", "space_group": "P4/mmm", "property": "orbital make-up of the electronic states", "method": {"name": "r²SCAN, with Löwdin's projections of the states", "program": "our DFT code", "known_error": "In our tests on 61 crystals, our DFT code and VASP agreed within 0.05 eV on a centre and 1 point on a share nine times in ten, but another choice of orbitals often changes a share by 10 to 60% of itself, and typically moves a centre by 0.1 eV, or by 0.3 for an early metal's d and 0.7 for a metal's p."}, "notes": ["Our DFT code projects the states on free atoms' orbitals, made orthogonal by Löwdin's method, and our own script averages over energy, so counts and shares are approximate.", "A shell's centre is the mean energy of the middle 80% of its filled states, over all its element's atoms, and its marks are the means around their 10% and 90% points. Its count includes its share of the bonds, so a formally empty shell has one too.", "Energies are from the Fermi level, and states are counted down to −12 eV, or −17 for Ge 4s and Ge 4p. A shell may have gaps between its marks, so its centre is a mean and needn't be a level. Weight in a distant band can pull a mark far out, and the centre too.", "Densities of states are of both spins, and are converged to about 5%, except beside narrow peaks and in dips. Those at the Fermi level are averaged over about 0.1 eV, so beside a steep edge they take in its tail.", "The rest of the states lies in shells that aren't named, such as most elements' outer s, or in no orbital, as between the atoms. Most metals' empty p shells aren't projected on, so their neighbours' counts and shares take in part of that weight.", "The empty d shell of Sr is projected on for the shares, and not for the counts.", "The d shell of Sr is wide enough to take in part of the neighbours' states, so its weight at the Fermi level can be too high.", "These states are calculated without spin–orbit coupling, which would split Au 5d."], "structure": {"cell": {"a": 5.526, "c": 3.66}, "sites": [["Sr", "2e", 0, 0.5, 0.5], ["Au", "1a", 0, 0, 0], ["Ge", "1c", 0.5, 0.5, 0]], "relaxed_in": "r²SCAN", "starting_structure": "a calculated one from the Alexandria database"}, "values": {"filled_shells": {"Au 5d": {"electrons_per_atom": 9.9, "centre_eV": -4.27, "lower_mark_eV": -4.6, "upper_mark_eV": -4.0}, "Ge 4s": {"electrons_per_atom": 1.8, "centre_eV": -7.67, "lower_mark_eV": -8.2, "upper_mark_eV": -5.8}, "Ge 4p": {"electrons_per_atom": 3.8, "centre_eV": -1.2, "lower_mark_eV": -2.9, "upper_mark_eV": -0.4}}, "states_at_the_fermi_level_per_eV_per_atom": 0.47, "mean_states_per_eV_per_atom_in_ranges_from_the_fermi_level": {"−1.5 to 0 eV": 0.62, "−0.3 to 0 eV": 0.43, "0 to 0.3 eV": 0.33, "0 to 1.5 eV": 0.4}, "shares_at_the_fermi_level_percent": {"Ge 4p": 48, "Sr 4d": 33, "Au 5d": 2, "Ge 4s": 2, "the rest": 15}, "states_at_the_fermi_level_per_eV_per_atom_of_its_element": {"Sr 4d": 0.31, "Au 5d": 0.045, "Ge 4s": 0.033, "Ge 4p": 0.9}}, "ground_state": {"method": "r²SCAN", "program": "our DFT code", "energy_above_hull_meV_per_atom": 106, "magnetic_order": "none"}, "notes_on_the_results": {"notes": ["Within 1.5 eV of the Fermi level the density of states, per eV and atom and averaged over about 0.1 eV, is highest (0.78) at −1.10 eV. It stays above half of that from −1.63 to −0.38 eV, which reaches beyond those 1.5 eV. Within 1.5 eV of the Fermi level it is lowest (0.28) at +0.20 eV."]}, "run_times": {"this_property": ["Our DFT code, r²SCAN single point with density of states, 2 runs (4 atoms, 490 k-points, 2,592-point k-mesh for the density of states): 44 to 51 s each on 4 vCPUs (Intel Xeon).", "Of these, the runs added for the analysis of the shells (methods run: r²SCAN) used 3.4 vCPU-minutes.", "Of these, the runs added for the analysis of the Fermi level (methods run: r²SCAN) used 2.9 vCPU-minutes.", "A calculation may also rest on runs that weren't added for it."]}}